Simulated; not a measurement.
{"formula": "Li3PuSb2", "space_group": "P-3m1", "property": "Mössbauer parameters", "of": {"nucleus": "121Sb"}, "method": {"name": "r²SCAN", "program": "dft", "known_error": "In our tests its isomer shifts missed 16 measured ones by 0.5 mm/s on average, and its quadrupole couplings missed 83 measured ones of various elements, three of them Sb's, by 10% in the median."}, "notes": ["The parameters are for atoms at rest. Velocities are for the γ ray of 37.13 keV. The coupling is eQVzz, for the ground level's tabulated quadrupole moment Q of −543 mb (Stone, IAEA, INDC(NDS)-0833, 2021).", "The hyperfine field rests on the calculated magnetic order, leaves out its orbital and dipolar parts, and isn't given as a value. At Sb in Pd₂MnSb it was 15% too large (Phys. Rev. C 13, OSTI 7362589).", "The isomer shift is against InSb, from the density at the nucleus by a straight line that is fitted to the measured shifts of 16 sites. In our tests that line put InSb itself at +0.47 mm/s, and not at zero. How well it ranks similar crystals hasn't been tested.", "Spin–orbit coupling is left out, which can move the gradients at and beside Pu and Sb. In our tests it moved some heavy elements' by next to nothing, and Bi's in Bi₂Se₃ by over half.", "The gradients are those of the magnetic state, whose order, uneven filling of the orbitals or slight distortion can give a site a gradient or an asymmetry that the structure's symmetry forbids.", "The remaining notes are on the crystal's structure and ground state.", "A partly filled 5f shell has several states in r²SCAN, and a calculation can end in one that is up to 0.1 eV per atom above the lowest, with another gap and another ranking of the magnetic orders. In our tests, r²SCAN's volumes for metals with moments on plutonium ran from 6% too small to 10% too large.", "The ground state's moments on plutonium are the spins alone, without the orbital moments that spin–orbit coupling brings. The real moments on plutonium, and their order, may be quite different, and in many such metals they vanish.", "DFT can miss strong correlation in the 5f bands of plutonium, so the real states at the Fermi level may be quite different.", "r²SCAN can give a metal moments that are too large, or that the real one lacks, and can choose the wrong order."], "caution": "The crystal's structure or ground state is in some doubt; see the notes after the results.", "values": {"sites": {"Sb": {"isomer_shift_mm_per_s": 1.52, "quadrupole_coupling_mm_per_s": -1.5, "Vzz_1e21_V_per_m2": 3.43, "asymmetry": 0.57, "Vzz_axis": "towards a neighbouring Li", "contact_hyperfine_field_T": null}}}, "structure": {"cell": {"a": 4.593, "c": 7.296}, "sites": [["Li", "1a", 0, 0, 0], ["Li", "2d", "1/3", "2/3", 0.1458], ["Pu", "1b", 0, 0, 0.5], ["Sb", "2d", "1/3", "2/3", 0.7521]], "relaxed_in": "r²SCAN", "starting_structure": "a calculated one from the Open Quantum Materials Database"}, "ground_state": {"method": "r²SCAN", "program": "dft", "energy_above_hull_meV_per_atom": 0, "magnetic_order": "antiferromagnetic", "kind_of_order_is_decided_in_this_method": false}, "notes_on_the_results": {"notes": ["At Sb the calculation gives a contact hyperfine field of size 4.8 T.", "By Löwdin's projections, Sb's valence shell holds 1.52 s and 4.26 p electrons, of which the p orbital along the axis of Vzz holds 1.41 electrons, and the two across it 1.43 each on average. These counts move charge from anions to cations, so they compare only between sites with like neighbours, and to about 0.03 electron. In our tests an imbalance of under 0.2 electron followed the gradient poorly. In a few test crystals an s electron was worth about −19 mm/s of shift, and a p electron +1.", "The remaining notes are on the crystal's structure and ground state.", "The magnetic order is undecided, since the lowest states are too close to rank with confidence.", "The ground state's bands, in r²SCAN, touch or overlap only slightly, and that functional can close a real gap.", "Spin–orbit coupling takes the ground state's density of states at the Fermi level from 0.08 to 0.00 per eV per atom."]}, "run_times": {"this_property": ["r²SCAN single point with electric field gradients, 2 runs (12 atoms, spin-polarised): 33 s (384 k-points) and 74 s (768 k-points) on 16 vCPUs (AMD EPYC).", "r²SCAN single point (12 atoms, 384 k-points, spin-polarised): 38 s on 16 vCPUs (AMD EPYC).", "Together these used 39 vCPU-minutes."]}}